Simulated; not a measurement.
{"formula": "LaCoSi3", "space_group": "I4mm", "property": "electron–phonon coupling and superconductivity", "method": {"name": "Harmonic phonons and their coupling to the electrons by linear response in r²SCAN, without spin–orbit coupling, and then the isotropic Eliashberg equations, with an assumed μ* of 0.13, the conventional value (arXiv:cond-mat/9604124), which we take at the phonons' root mean square energy", "program": "dft", "known_error": "In our tests on 39 superconductors it gave 0.3 to 5.5 times the measured transition temperature, and typically 1.3 times, on 20 its λ was typically 1.5 times the value inferred from experiment, and a few metals that hardly superconduct, or don't, got transitions of up to 12 K."}, "notes": ["The mesh of phonons stands for a supercell 12 Å wide. The electrons' smearing of 0.4 eV, with which the phonons were calculated, can hide a weak charge-density wave. For the sums over the Fermi surface, the phonons and their coupling were interpolated onto a much denser mesh.", "Our own script gets the gap at 0 K, which is Δ and not 2Δ, from the isotropic transition by Mitrović's fit, the coherence length from that gap, and the penetration depth from λ and the plasma energy, as means over directions for a crystal without defects."], "caution": "Some of these results are doubtful; see the notes after them.", "values": {"electron_phonon_coupling_lambda": 0.39, "lambda_by_the_element_that_moves": {"La": 0.07, "Co": 0.07, "Si": 0.25}, "three_lowest_branches_share_of_lambda_percent": 17, "most_strongly_coupled_share_of_the_zone_that_gives_half_of_lambda_percent": 35, "superconducting_temperature_K": 0.4, "superconducting_temperature_at_other_mu_star_K": {"0.10": 0.98, "0.16": 0.12}, "superconducting_temperature_anisotropic_K": 0.6, "superconducting_temperature_by_mcmillans_formula_K": 0.46, "superconducting_temperature_by_allen_and_dynes_formula_K": 0.47, "superconducting_gap_meV": 0.06, "london_penetration_depth_nm": 61, "coherence_length_nm": 1300, "sommerfeld_coefficient_with_phonon_enhancement_mJ_per_K2_per_mol_of_formula_units": 6.1, "states_of_both_spins_at_fermi_level_per_eV_per_atom": 0.37, "plasma_energy_eV": 3.8, "root_mean_square_fermi_speed_1e6_m_per_s": 0.5, "coupling_weighted_logarithmic_mean_phonon_energy_meV": 25, "coupling_weighted_root_mean_square_phonon_energy_meV": 29, "lambda_times_mean_square_phonon_energy_meV2": 330, "phonon_energy_below_which_half_of_lambda_lies_meV": 25, "highest_phonon_energy_meV": 45}, "structure": {"cell": {"a": 4.167, "c": 9.64}, "sites": [["La", "2a", 0, 0, 0], ["Co", "2a", 0, 0, 0.3429], ["Si", "2a", 0, 0, 0.5796], ["Si", "4b", 0, 0.5, 0.2435]], "relaxed_in": "r²SCAN", "starting_structure": "a calculated one from the Materials Project"}, "ground_state": {"method": "r²SCAN", "program": "dft", "energy_above_hull_meV_per_atom": 0, "magnetic_order": "none"}, "notes_on_the_results": {"notes": ["The anisotropic transition temperature is from equations that let the gap vary over the Fermi surface, and follow the density of states away from the Fermi level. At a quarter of that temperature, the middle 90% of the states at the Fermi level have gaps of 0.059 to 0.127 meV, a spread of 83% of their mean. With a transition under 1 K, that spread is unsure, and isn't among the values.", "With an eighth of the points on the mesh for the Fermi surface, λ comes out within 1%, and the transition within 0.1 K. The full mesh's density of states is within 3% of the converged one. The phonons' own mesh wasn't refined. At q = (0.5, 0, 0.5) in the reciprocal axes of the cell that is given, where a distortion would double the primitive cell, the phonons are merely interpolated, so an instability there could be missed."]}, "run_times": {"this_property": ["r²SCAN single point, 2 runs (5 atoms): 3 s (128 k-points) and 9 s (1,125 k-points) on 4 vCPUs.", "r²SCAN relaxation (5 atoms, 512 k-points, 3 steps): 7 s on 4 vCPUs (Intel Xeon 6975P-C).", "r²SCAN DFPT electron–phonon coupling with its ground state, Boltzmann resistivity and Eliashberg equations (5 atoms, 432 k-points, 16-point q-mesh, 8,192-point fine k- and q-mesh): 74 min on 16 vCPUs (Intel Xeon).", "Together these used 20 vCPU-hours."]}}